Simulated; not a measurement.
{"series": "Core levels after adsorption of the compounds MCl4 on α-quartz SiO₂(10-10) with 7.6 vicinal silanols per nm²", "what_changes": "the central atom M", "about": "These values are gathered from the members' own records, and the series may have further members that aren't given here. A pair of members is compared in the methods that have both. The methods disagree on it if two put it in opposite orders, each by more than any stated margin, and it's otherwise too close to tell if one is within that margin. Signs are counted likewise. A percentage is null where the mean size is within the margin. Agreement between methods doesn't show that they're right.", "quantities": [{"quantity": "shift of the named atom's line from the free molecule's, in eV", "methods_and_checks": ["Plane-wave PAW DFT in VASP 6.6.1, as the difference of total energies with and without a core hole, corrected on a surface for the hole's periodic images. Each functional takes the same structure, which r²SCAN+rVV10 in our DFT code relaxed, mostly from a learned potential's proposal. Each element's binding energies are tied to one measured line, so the functionals' agreement on their size shows little, and it's their changes between members that test them. The runs have a frozen core, and on our test molecules r²SCAN's 2p shifts of Al, Si, P and S were on average 6 to 7% larger than all-electron PySCF's, by up to 0.6 eV, and some metals' were off by as large a share or more. A small shift whose initial- and final-state parts nearly cancel can be off by a larger one. A member with unlike atoms of an element gives the sort that its note names. Unless the quantity names an element, that atom can be of another element from one member to the next, as the one that binds comes first. Outside metals each face has its own zero, its vacuum level, so a change of binding energy between faces includes that of their potentials, and spectra wouldn't show it as it stands. Members can differ in their site and coverage, and their own records have the known errors."], "members": [{"member": "ZrCl4", "note": "3d5/2 of Zr in ZrCl4, bonded to 4 Cl, and to O of the surface; counted from free ZrCl4's Zr bonded to 4 Cl; its sort is unchecked against measurements", "r²SCAN": -0.91, "HSE06": -0.91, "PBEsol": -0.96}, {"member": "HfCl4", "note": "4f7/2 of Hf in HfCl4, bonded to 4 Cl, and to O of the surface; counted from free HfCl4's Hf bonded to 4 Cl; its sort is unchecked against measurements", "r²SCAN": -0.97, "HSE06": -0.96, "PBEsol": -1.02}], "agreement": {"margin": 0.1, "all methods": {"on_each_member's_sign": {"agree": 2, "disagree": 0}, "on_each_pair's_order": {"agree": 0, "disagree": 0, "too_close_to_tell": 1}}, "HSE06 against r²SCAN": {"on_each_member's_sign": {"agree": 2, "disagree": 0}, "on_each_pair's_order": {"agree": 0, "disagree": 0, "too_close_to_tell": 1}, "mean_difference": 0.005, "mean_absolute_difference_as_percent_of_the_mean_size": 0.5, "mean_absolute_difference_in_changes_between_members_as_percent_of_their_mean_size": null}, "PBEsol against r²SCAN": {"on_each_member's_sign": {"agree": 2, "disagree": 0}, "on_each_pair's_order": {"agree": 0, "disagree": 0, "too_close_to_tell": 1}, "mean_difference": -0.05, "mean_absolute_difference_as_percent_of_the_mean_size": 5.3, "mean_absolute_difference_in_changes_between_members_as_percent_of_their_mean_size": null}}}, {"quantity": "Cl 2p3/2 binding energy from the clean face's vacuum level, in eV", "methods_and_checks": ["Plane-wave PAW DFT in VASP 6.6.1, as the difference of total energies with and without a core hole, corrected on a surface for the hole's periodic images. Each functional takes the same structure, which r²SCAN+rVV10 in our DFT code relaxed, mostly from a learned potential's proposal. Each element's binding energies are tied to one measured line, so the functionals' agreement on their size shows little, and it's their changes between members that test them. The runs have a frozen core, and on our test molecules r²SCAN's 2p shifts of Al, Si, P and S were on average 6 to 7% larger than all-electron PySCF's, by up to 0.6 eV, and some metals' were off by as large a share or more. A small shift whose initial- and final-state parts nearly cancel can be off by a larger one. A member with unlike atoms of an element gives the sort that its note names. Unless the quantity names an element, that atom can be of another element from one member to the next, as the one that binds comes first. Outside metals each face has its own zero, its vacuum level, so a change of binding energy between faces includes that of their potentials, and spectra wouldn't show it as it stands. Members can differ in their site and coverage, and their own records have the known errors."], "members": [{"member": "ZrCl4", "note": "2p3/2 of Cl in ZrCl4, bonded to Zr; its sort is unchecked against measurements", "r²SCAN": 204.76, "HSE06": 204.76, "PBEsol": 204.74}, {"member": "HfCl4", "note": "2p3/2 of Cl in HfCl4, bonded to Hf; the mean of 1 at 204.53 and 3 at 204.96 in r²SCAN; its sort is unchecked against measurements", "r²SCAN": 204.85, "HSE06": 204.86, "PBEsol": 204.85}], "agreement": {"margin": 0.1, "all methods": {"on_each_member's_sign": {"agree": 2, "disagree": 0}, "on_each_pair's_order": {"agree": 0, "disagree": 0, "too_close_to_tell": 1}}, "HSE06 against r²SCAN": {"on_each_member's_sign": {"agree": 2, "disagree": 0}, "on_each_pair's_order": {"agree": 0, "disagree": 0, "too_close_to_tell": 1}, "mean_difference": 0.005, "mean_absolute_difference_as_percent_of_the_mean_size": 0.0, "mean_absolute_difference_in_changes_between_members_as_percent_of_their_mean_size": null}, "PBEsol against r²SCAN": {"on_each_member's_sign": {"agree": 2, "disagree": 0}, "on_each_pair's_order": {"agree": 0, "disagree": 0, "too_close_to_tell": 1}, "mean_difference": -0.01, "mean_absolute_difference_as_percent_of_the_mean_size": 0.0, "mean_absolute_difference_in_changes_between_members_as_percent_of_their_mean_size": null}}}, {"quantity": "shift from the substrate's own line, of a surface atom that the species has changed, in eV", "methods_and_checks": ["Plane-wave PAW DFT in VASP 6.6.1, as the difference of total energies with and without a core hole, corrected on a surface for the hole's periodic images. Each functional takes the same structure, which r²SCAN+rVV10 in our DFT code relaxed, mostly from a learned potential's proposal. Each element's binding energies are tied to one measured line, so the functionals' agreement on their size shows little, and it's their changes between members that test them. The runs have a frozen core, and on our test molecules r²SCAN's 2p shifts of Al, Si, P and S were on average 6 to 7% larger than all-electron PySCF's, by up to 0.6 eV, and some metals' were off by as large a share or more. A small shift whose initial- and final-state parts nearly cancel can be off by a larger one. A member with unlike atoms of an element gives the sort that its note names. Unless the quantity names an element, that atom can be of another element from one member to the next, as the one that binds comes first. Outside metals each face has its own zero, its vacuum level, so a change of binding energy between faces includes that of their potentials, and spectra wouldn't show it as it stands. Members can differ in their site and coverage, and their own records have the known errors."], "members": [{"member": "ZrCl4", "note": "1s of surface O bonded to H and Si, and to Zr of the species; its sort is unchecked against measurements", "r²SCAN": 0.6, "HSE06": 0.65, "PBEsol": 0.55}, {"member": "HfCl4", "note": "1s of surface O bonded to H and Si, and to Hf of the species; its sort is unchecked against measurements", "r²SCAN": 0.68, "HSE06": 0.72, "PBEsol": 0.62}], "agreement": {"margin": 0.1, "all methods": {"on_each_member's_sign": {"agree": 2, "disagree": 0}, "on_each_pair's_order": {"agree": 0, "disagree": 0, "too_close_to_tell": 1}}, "HSE06 against r²SCAN": {"on_each_member's_sign": {"agree": 2, "disagree": 0}, "on_each_pair's_order": {"agree": 0, "disagree": 0, "too_close_to_tell": 1}, "mean_difference": 0.045, "mean_absolute_difference_as_percent_of_the_mean_size": 7.0, "mean_absolute_difference_in_changes_between_members_as_percent_of_their_mean_size": null}, "PBEsol against r²SCAN": {"on_each_member's_sign": {"agree": 2, "disagree": 0}, "on_each_pair's_order": {"agree": 0, "disagree": 0, "too_close_to_tell": 1}, "mean_difference": -0.055, "mean_absolute_difference_as_percent_of_the_mean_size": 8.6, "mean_absolute_difference_in_changes_between_members_as_percent_of_their_mean_size": null}}}]}